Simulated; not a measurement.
{"series": "Capture at the levels of Ag_Zn–Na_Zn in wurtzite ZnO", "what_changes": "the charge", "about": "These values are gathered from the members' own records, and the series may have further members that aren't given here. A pair of members is compared in the methods that have both. The methods disagree on it if two put it in opposite orders, each by more than any stated margin, and it's otherwise too close to tell if one is within that margin. Signs are counted likewise. A percentage is null where the mean size is within the margin. Agreement between methods doesn't show that they're right.", "quantities": [{"quantity": "the level above the valence band, in eV", "methods_and_checks": ["DFT, in supercells of 120 to 224 sites, with the screened hybrid HSE06, r²SCAN with 1/ε∞ of exact exchange (DD-r²SCAN), the middle-range hybrid HISS and plain r²SCAN. Each has its own band edges and its own curves, along the line between the two charges' minima. A small v is a vacancy. HSE06's levels passed their lab check, missing 55 measured ones, mostly in Si, Ge and GaN, by 0.13 eV on average (10% of the gap), while HISS's and r²SCAN's failed it. HSE06's differences within a host missed by 0.14 eV, nearly their own mean size, its only three in oxides were about 0.4 eV too shallow, and no gate oxide or silicon nitride was checked."], "members": [{"member": "(0/-1)", "HSE06": 0.66, "r²SCAN": 0.19}, {"member": "(-1/-2)", "note": "Its own record has further notes.", "HSE06": 1.84, "r²SCAN": 1.13}], "agreement": {"margin": 0.03, "r²SCAN against HSE06": {"on_each_member's_sign": {"disagree": 0}, "on_each_pair's_order": {"disagree": 0}, "mean_difference": -0.59, "mean_absolute_difference_as_percent_of_the_mean_size": 47.2, "mean_absolute_difference_in_changes_between_members_as_percent_of_their_mean_size": 20.3}}}, {"quantity": "the mean of the two charges' relaxation energies, in eV", "methods_and_checks": ["DFT, in supercells of 120 to 224 sites, with the screened hybrid HSE06, r²SCAN with 1/ε∞ of exact exchange (DD-r²SCAN), the middle-range hybrid HISS and plain r²SCAN. Each has its own band edges and its own curves, along the line between the two charges' minima. A small v is a vacancy. These missed their lab check: 20 in HSE06, mostly in GaN, were too large by 0.17 eV on average (53% of their mean), as an offset and not a factor, though changes within a host were good to 28%."], "members": [{"member": "(0/-1)", "note": "r²SCAN's rests on an extended curve.", "HSE06": 0.57, "r²SCAN": 0.27}, {"member": "(-1/-2)", "note": "Its own record has further notes.", "HSE06": 0.83, "r²SCAN": 0.61}], "agreement": {"margin": 0.03, "r²SCAN against HSE06": {"on_each_member's_sign": {"disagree": 0}, "on_each_pair's_order": {"disagree": 0}, "mean_difference": -0.26, "mean_absolute_difference_as_percent_of_the_mean_size": 37.1, "mean_absolute_difference_in_changes_between_members_as_percent_of_their_mean_size": 30.8}}}, {"quantity": "the classical barrier to capturing an electron, in eV, where the level is in the gap and the curves give one under 2.5", "methods_and_checks": ["DFT, in supercells of 120 to 224 sites, with the screened hybrid HSE06, r²SCAN with 1/ε∞ of exact exchange (DD-r²SCAN), the middle-range hybrid HISS and plain r²SCAN. Each has its own band edges and its own curves, along the line between the two charges' minima. A small v is a vacancy. These missed their lab check: half of 16 in HSE06 were 0.12 to 2.3 eV where the measured activation energy is under 0.09, so a high one doesn't show that the real capture is slow."], "members": [{"member": "(0/-1)", "note": "HSE06's and r²SCAN's rest on an extended curve."}, {"member": "(-1/-2)", "note": "Its own record has further notes.", "HSE06": 0.01}]}, {"quantity": "the classical barrier to capturing a hole, in eV, where the level is in the gap and the curves give one under 2.5", "methods_and_checks": ["DFT, in supercells of 120 to 224 sites, with the screened hybrid HSE06, r²SCAN with 1/ε∞ of exact exchange (DD-r²SCAN), the middle-range hybrid HISS and plain r²SCAN. Each has its own band edges and its own curves, along the line between the two charges' minima. A small v is a vacancy. These missed their lab check: half of 16 in HSE06 were 0.12 to 2.3 eV where the measured activation energy is under 0.09, so a high one doesn't show that the real capture is slow."], "members": [{"member": "(0/-1)", "note": "HSE06's and r²SCAN's rest on an extended curve.", "HSE06": 0.01, "r²SCAN": 0.0}, {"member": "(-1/-2)", "note": "Its own record has further notes. HSE06's and r²SCAN's rest on an extended curve."}]}]}